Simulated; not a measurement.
{"formula": "Ta6Mo5Cr", "space_group": "Immm", "property": "relaxed structure and formation energy", "method": {"name": "r²SCAN", "program": "dft", "known_error": "On magnetic metals in our tests, it missed measured formation enthalpies by 0.08 eV per atom and volumes by 2% on average. Its competing phases and elements may have used any of our builds. Put on one zero, their energies agreed within 0.13 meV per atom in nine of ten, but about one magnetic run in fifty ended in another state."}, "notes": ["A learned potential took the relaxation's first steps, and DFT finished it. No distortion of lower symmetry was looked for, except any that an order of spins or orbitals brings, so the crystal may be unstable against one.", "The values with spin–orbit coupling rest on a further run, with no atom moved and the spins started along c. All the others leave it out.", "The hull is built from a list of measured and predicted phases of these elements, in the same method. Most of those were relaxed by a learned potential and then loosely by DFT, which in a few left the potential's cell as it was.", "In our tests the cohesive energies of 22 transition metals missed by 0.4 eV per atom on average, and a compound carries its elements' errors in proportion.", "The states at the Fermi level are averaged over about 0.1 eV.", "A label such as Ta1 counts that element's sites, in the structure's order.", "The formation energy is relative to bcc Ta, bcc Mo and antiferromagnetic bcc Cr.", "Our list of phases has no other structure of this formula, so none was compared.", "r²SCAN puts the magnetic metals Cr, Fe and Co too low in energy beside many of their compounds, so one that has been made can seem unstable, most of all where that element is among its competing phases. In our tests, the formation energies of CoSb, Co₂P, Zr₂Co, HfCo₂, FeGe, FeSi and Cr₃Si lay about 0.1 to 0.2 eV per atom above measured ones, but those of Pt's alloys with Cr or Fe (CrPt₃, FePt, FePt₃ and Fe₃Pt) lay about as far below.", "r²SCAN can give a metal moments that are too large, or that the real one lacks, and can choose the wrong order."], "values": {"formation_energy_eV_per_atom": -0.149, "energy_above_hull_meV_per_atom": 24, "cohesive_energy_eV_per_atom": 6.76, "band_gap_eV": 0.0, "states_at_fermi_level_per_eV_per_atom": 0.55, "unenhanced_sommerfeld_coefficient_mJ_per_K2_per_mol_of_atoms": 1.3, "density_g_per_cm3": 13.55, "volume_Å3_per_atom": 16.51, "magnetic_order": "antiferromagnetic", "kind_of_order_is_decided_in_this_method": true, "net_moment_μB_per_formula_unit": 0.0, "formation_energy_with_spin_orbit_eV_per_atom": -0.157, "band_gap_with_spin_orbit_eV": 0.0, "states_at_fermi_level_with_spin_orbit_per_eV_per_atom": 0.55, "dimensions_of_bonding": 3, "is_polar": false, "nearest_neighbours_Å": {"Ta–Mo": 2.75, "Ta–Cr": 2.79}, "neighbours": {"Ta1": "6 Mo (2 at 2.75, 2 at 2.77 and 2 at 2.78 Å), 2 Cr at 2.79 Å and 6 Ta (1 at 3.17, 4 at 3.22 and 1 at 3.24 Å)", "Ta2": "7 Mo at 2.77 to 2.81 Å, 1 Cr at 2.80 Å and 6 Ta (3 at 3.19 and 3 at 3.22 Å)", "Mo1": "8 Ta (4 at 2.77 and 4 at 2.79 Å), 2 Cr at 3.21 Å and 4 Mo at 3.22 Å", "Mo2": "8 Ta (6 at 2.77 and 2 at 2.78 Å) and 6 Mo (2 at 3.21, 2 at 3.22 and 2 at 3.24 Å)", "Mo3": "8 Ta (2 at 2.75, 4 at 2.78 and 2 at 2.81 Å), 2 Cr at 3.17 Å and 4 Mo (2 at 3.21 and 2 at 3.24 Å)", "Cr": "8 Ta (4 at 2.79 and 4 at 2.80 Å) and 6 Mo (4 at 3.17 and 2 at 3.21 Å)"}, "lowest_mixture_of_other_formulas": [{"formula": "TaMo", "space_group": "Pm-3m", "share_of_atoms": 0.5, "formation_energy_eV_per_atom": -0.199, "structure_is_from": "OQMD"}, {"formula": "Ta3Mo2", "space_group": "R-3m", "share_of_atoms": 0.417, "formation_energy_eV_per_atom": -0.177, "structure_is_from": "Alexandria"}, {"formula": "Cr", "share_of_atoms": 0.083}], "energy_above_that_mixture_meV_per_atom": 24}, "structure": {"cell": {"a": 4.532, "b": 6.413, "c": 13.638}, "sites": [["Ta", "4g", 0, 0.2471, 0], ["Ta", "8l", 0, 0.2513, 0.3325], ["Mo", "2b", 0, 0.5, 0.5], ["Mo", "4i", 0, 0, 0.1674], ["Mo", "4j", 0.5, 0, 0.3374], ["Cr", "2c", 0.5, 0.5, 0]], "relaxed_in": "r²SCAN", "before_relaxation": {"source": "a calculated one from the Alexandria database", "space_group": "Immm", "cell": {"a": 4.543, "b": 6.424, "c": 13.635}, "sites": [["Ta", "4g", 0, 0.2536, 0], ["Ta", "8l", 0, 0.2482, 0.3349], ["Mo", "2b", 0, 0.5, 0.5], ["Mo", "4i", 0, 0, 0.1665], ["Mo", "4j", 0.5, 0, 0.3345], ["Cr", "2c", 0.5, 0.5, 0]]}}, "run_times": {"relaxation_and_ground_state": ["The learned potential PET-OMat, first guess at the structure, which DFT may not use (12 atoms): 14 s on 4 vCPUs (Intel Xeon).", "r²SCAN single point, 3 runs (12 atoms): from 15 s (160 k-points, light settings) to 22 s (48 k-points, spin-polarised) on 4 vCPUs (AMD EPYC), summing to 56 s.", "r²SCAN single point, 10 runs (spin-polarised): from 9 s (12 atoms, 240 k-points, light settings) to 69 s (24 atoms, 288 k-points) on 16 vCPUs (AMD EPYC), summing to 4.0 min.", "r²SCAN relaxation, 4 runs: from 12 s (12 atoms, 192 k-points, 6 steps) to 1.9 min (24 atoms, 288 k-points, spin-polarised, 4 steps) on 16 vCPUs (AMD EPYC), summing to 3.4 min.", "r²SCAN single point with band energies (24 atoms, 288 k-points, bands at 196 k-points, spin-polarised): 2.6 min on 16 vCPUs (AMD EPYC).", "r²SCAN single point with density of states (24 atoms, 54 k-points, 432-point k-mesh for the density of states, spin-polarised): 66 s on 16 vCPUs (AMD EPYC).", "r²SCAN+SOC single point with density of states (24 atoms, 54 k-points, 432-point k-mesh for the density of states): 2.7 min on 16 vCPUs (AMD EPYC).", "Together these used 3.8 vCPU-hours."]}}